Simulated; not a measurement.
{"material": "W(110) on LiF(110) (rock salt structure)", "family": "metal films on oxides and halides", "design": {"metal": "W(110)", "substrate": "LiF(110)"}, "interface": "W(110) on LiF(110) (rock salt structure)", "metal_structure": "bcc", "model": "A clean film on a clean face, at 0 K. It is strained to a common cell with at least six of its atoms to a layer, and never to a smaller one or a multiple of that, even where the two lattices match, so it usually meets the face at many different sites. The work of adhesion is the work to part them, or twice the metal's surface energy if that is less. The contact angle follows from it by the Young–Dupré equation.", "method": "r²SCAN+rVV10 with PAW at 450 eV, in the DFT code. The learned potential PET-MAD searched for the face's reconstruction and the film's placing, and DFT relaxed the lowest that it found, with the ceramic's lower half held and the film's outer layers rigid. There is no dipole correction. Each material's crystal and surface energy, and an insulator's band edges, were calculated once beforehand, and aren't among this design's timed runs.", "check_against_measurements": {"summary": "The work of adhesion was compared with published wetting, mostly read at second hand (Harding 1970, Ogino 1973, Li 1992, Gladkikh 2015, and others). Nearly all is of liquid drops, whose works were divided by 0.78, the median ratio of the liquids' measured tensions to the calculated surface energies. On 46 pairs, changes were 0.73 J/m² off, against 0.84 for predicting none, but changes of substrate alone were no better than predicting none, and Fe, Co and Ni on silica came out about 1 J/m² too low. So the least change is supported only for a change of metal. A single contact angle, fitted to all pairs, does better, at 0.60. Pairs that reacted in the laboratory were left out, though some are allowed here, such as Ti on MgO. The angle was not scored, and the height and the barrier are unchecked. Three pairs that were found later, on Y₂O₃ and BaTiO₃, were missed by 0.4 to 0.6 J/m², and leave those figures nearly as they are. Only 16 of the listed crystals were compared, so the rest are unchecked, as are films of Sb, Bi and compounds.", "properties": {"work of adhesion": {"bar": "missed, with an error in a change of 0.73 J/m² where at most 0.45 was allowed, and 73% of signs right where 80% were needed", "least_change_taken_as_resolved": "0.8 J/m²"}}, "failed": {"a work of adhesion's change between two substrates": "an error in a change of 0.68 J/m², against a bar of 0.45 and 0.60 for predicting no change"}}, "work_of_adhesion_J_per_m2": 0.72, "work_to_part_J_per_m2": 0.72, "work_to_part_before_sides_relax_J_per_m2": 1.04, "work_to_part_by_PET_MAD_J_per_m2": 0.48, "given_back_as_sides_relax_J_per_m2": {"film": 0.15, "ceramic": 0.18}, "contact_angle_degrees": 145, "metal_surface_energy_J_per_m2": 3.91, "ceramic_surface_energy_mean_of_both_faces_J_per_m2": 1.05, "first_layer_above_highest_ceramic_atom_angstrom": 2.24, "first_layer_to_nearest_ceramic_atom": {"W–F": {"least_angstrom": 2.25, "mean_angstrom": 2.83, "film_atoms": 11, "film_atoms_near_the_least": 5, "near_means_within_angstrom": 0.35}, "W–Li": {"least_angstrom": 2.75, "mean_angstrom": 2.95, "film_atoms": 11, "film_atoms_near_the_least": 11, "near_means_within_angstrom": 0.35}}, "in_the_top_angstrom_of_a_cell_of_the_bare_face": "1 F and 1 Li", "area_angstrom2": 78.1, "film_principal_strains": [0.0316, -0.0255], "angle_as_laid_between_film_shortest_in_plane_bond_and_face_shortest_repeat_degrees": 32.2, "k_mesh": [3, 3, 1], "electron_barrier_with_HSE06_edges_eV": 5.2, "ceramic_HSE06_gap_on_its_mesh_eV": 11.8, "barrier_range_over_the_middle_atoms_eV": 0.31, "barrier_definition": "The bulk's HSE06 conduction edge, lined up on the electrostatic potential at the slab's middle atoms, less the slab's r²SCAN+rVV10 Fermi level. The range is the span of those atoms' line-ups. That span is between single sites of a thin, relaxed slab, and isn't the mean's error. In 173 test designs the innermost atoms alone moved the mean by at most about 0.25 eV.", "bulk_HSE06_and_r2SCAN_edges_seconds_on_16_CPUs": 9, "structure_relaxed_by_PET_MAD": {"cell_angstrom": [[2.81, 7.946, 0.0], [-8.428, 3.973, 0.0], [0.0, 0.0, 27.174]], "elements": ["F", "F", "F", "F", "F", "F", "F", "Li", "Li", "Li", "Li", "Li", "Li", "Li", "F", "F", "F", "F", "F", "F", "F", "Li", "Li", "Li", "Li", "Li", "Li", "Li", "F", "F", "F", "F", "F", "F", "F", "Li", "Li", "Li", "Li", "Li", "Li", "Li", "F", "F", "F", "F", "F", "F", "F", "Li", "Li", "Li", "Li", "Li", "Li", "Li", "F", "F", "F", "F", "F", "F", "F", "Li", "Li", "Li", "Li", "Li", "Li", "Li", "F", "F", "F", "F", "F", "F", "F", "Li", "Li", "Li", "Li", "Li", "Li", "Li", "W", "W", "W", "W", "W", "W", "W", "W", "W", "W", "W", "W", "W", "W", "W", "W", "W", "W", "W", "W", "W", "W", "W", "W", "W", "W", "W", "W", "W", "W", "W", "W", "W", "W", "W", "W", "W", "W", "W", "W", "W", "W", "W", "W"], "positions_angstrom": [[-5.622, 5.961, 5.5], [-5.622, 9.934, 5.5], [-2.813, 5.961, 5.5], [-2.813, 9.934, 5.5], [-0.003, 1.988, 5.5], [-0.003, 5.961, 5.5], [-2.813, 1.988, 5.5], [-5.62, 3.967, 5.62], [-5.62, 7.94, 5.62], [-2.81, 3.967, 5.62], [-2.81, 7.94, 5.62], [-5.62, 11.913, 5.62], [-0.001, 3.967, 5.62], [-0.001, 7.94, 5.62], [-4.217, 3.974, 6.854], [-4.217, 7.948, 6.854], [-1.407, 3.974, 6.854], [-1.407, 7.948, 6.854], [-7.026, 3.974, 6.854], [1.402, 3.974, 6.854], [1.402, 7.948, 6.854], [-4.218, 5.958, 6.802], [-4.218, 9.931, 6.802], [-1.409, 5.958, 6.802], [-1.409, 9.931, 6.802], [-7.028, 5.958, 6.802], [1.401, 5.958, 6.802], [-1.409, 1.984, 6.802], [-5.619, 5.96, 8.314], [-5.619, 9.933, 8.314], [-2.81, 5.96, 8.314], [-2.81, 9.933, 8.314], [0.0, 1.987, 8.314], [-0.0, 5.96, 8.314], [-2.81, 1.987, 8.314], [-5.619, 3.973, 8.314], [-5.619, 7.946, 8.314], [-2.81, 3.973, 8.314], [-2.81, 7.946, 8.314], [0.0, 0.0, 8.314], [0.0, 3.973, 8.314], [0.0, 7.946, 8.314], [-4.224, 3.932, 9.774], [-4.208, 7.946, 9.677], [-1.405, 3.97, 9.716], [-1.405, 7.936, 9.761], [-7.029, 3.981, 9.783], [1.4, 4.015, 9.764], [1.418, 7.964, 9.782], [-4.224, 5.93, 9.638], [-4.207, 9.943, 9.662], [-1.42, 5.943, 9.639], [-4.231, 1.976, 9.656], [-7.022, 5.966, 9.652], [1.42, 5.989, 9.659], [-1.388, 1.996, 9.652], [-5.633, 5.955, 11.064], [-5.553, 9.977, 11.185], [-2.811, 5.858, 11.134], [-2.869, 9.903, 11.186], [0.013, 2.081, 11.155], [0.009, 6.031, 11.22], [-2.819, 1.923, 11.234], [-5.665, 3.964, 11.184], [-5.579, 7.943, 11.037], [-2.794, 3.896, 11.157], [-2.832, 7.836, 11.109], [2.88, 8.028, 11.199], [-0.053, 4.062, 11.136], [-0.005, 7.949, 11.123], [-4.386, 3.803, 12.643], [-4.252, 7.693, 12.328], [-1.412, 3.968, 12.475], [-1.588, 7.936, 12.634], [-6.942, 4.604, 12.817], [1.532, 4.2, 12.629], [1.64, 7.945, 12.663], [-4.258, 5.817, 12.367], [-4.22, 9.494, 12.412], [-1.456, 5.93, 12.453], [-1.486, 9.841, 12.467], [-6.968, 6.342, 12.381], [1.481, 6.061, 12.467], [-1.358, 2.019, 12.459], [-4.276, 9.927, 15.136], [-2.211, 8.126, 14.89], [-0.167, 6.28, 15.161], [-6.587, 8.442, 14.892], [-4.527, 6.709, 15.068], [-2.475, 4.887, 15.074], [-0.444, 3.04, 15.084], [-6.855, 5.16, 14.913], [-4.753, 3.44, 14.893], [0.047, 9.599, 15.163], [-6.38, 11.711, 14.886], [-4.148, 11.57, 17.177], [-2.111, 9.739, 17.208], [-0.061, 7.939, 17.22], [-6.44, 10.11, 17.21], [-4.405, 8.296, 17.199], [-2.367, 6.498, 17.201], [-0.293, 4.676, 17.223], [-6.699, 6.862, 17.192], [-4.68, 5.053, 17.176], [-2.64, 3.259, 17.22], [-0.549, 1.434, 17.191], [-4.276, 9.927, 19.438], [-2.233, 8.121, 19.438], [-0.19, 6.315, 19.438], [-6.575, 8.482, 19.438], [-4.532, 6.676, 19.438], [-2.488, 4.87, 19.438], [-0.445, 3.064, 19.438], [-6.83, 5.231, 19.438], [-4.787, 3.425, 19.438], [0.066, 9.566, 19.438], [-6.32, 11.733, 19.438], [-4.149, 11.552, 21.674], [-2.105, 9.746, 21.674], [-0.062, 7.94, 21.674], [-6.447, 10.107, 21.674], [-4.404, 8.301, 21.674], [-2.361, 6.495, 21.674], [-0.318, 4.689, 21.674], [-6.703, 6.856, 21.674], [-4.659, 5.05, 21.674], [-2.616, 3.244, 21.674], [-0.573, 1.438, 21.674]]}, "structure_relaxed_by_DFT": {"cell_angstrom": [[2.81, 7.946, 0.0], [-8.428, 3.973, 0.0], [0.0, 0.0, 27.174]], "elements": ["F", "F", "F", "F", "F", "F", "F", "Li", "Li", "Li", "Li", "Li", "Li", "Li", "F", "F", "F", "F", "F", "F", "F", "Li", "Li", "Li", "Li", "Li", "Li", "Li", "F", "F", "F", "F", "F", "F", "F", "Li", "Li", "Li", "Li", "Li", "Li", "Li", "F", "F", "F", "F", "F", "F", "F", "Li", "Li", "Li", "Li", "Li", "Li", "Li", "F", "F", "F", "F", "F", "F", "F", "Li", "Li", "Li", "Li", "Li", "Li", "Li", "F", "F", "F", "F", "F", "F", "F", "Li", "Li", "Li", "Li", "Li", "Li", "Li", "W", "W", "W", "W", "W", "W", "W", "W", "W", "W", "W", "W", "W", "W", "W", "W", "W", "W", "W", "W", "W", "W", "W", "W", "W", "W", "W", "W", "W", "W", "W", "W", "W", "W", "W", "W", "W", "W", "W", "W", "W", "W", "W", "W"], "positions_angstrom": [[-5.622, 5.961, 5.5], [-5.622, 9.934, 5.5], [-2.813, 5.961, 5.5], [-2.813, 9.934, 5.5], [-0.003, 1.988, 5.5], [-0.003, 5.961, 5.5], [-2.813, 1.988, 5.5], [-5.62, 3.967, 5.62], [-5.62, 7.94, 5.62], [-2.81, 3.967, 5.62], [-2.81, 7.94, 5.62], [-5.62, 11.913, 5.62], [-0.001, 3.967, 5.62], [-0.001, 7.94, 5.62], [-4.217, 3.974, 6.854], [-4.217, 7.948, 6.854], [-1.407, 3.974, 6.854], [-1.407, 7.948, 6.854], [-7.026, 3.974, 6.854], [1.402, 3.974, 6.854], [1.402, 7.948, 6.854], [-4.218, 5.958, 6.802], [-4.218, 9.931, 6.802], [-1.409, 5.958, 6.802], [-1.409, 9.931, 6.802], [-7.028, 5.958, 6.802], [1.401, 5.958, 6.802], [-1.409, 1.984, 6.802], [-5.619, 5.96, 8.314], [-5.619, 9.933, 8.314], [-2.81, 5.96, 8.314], [-2.81, 9.933, 8.314], [0.0, 1.987, 8.314], [0.0, 5.96, 8.314], [-2.81, 1.987, 8.314], [-5.619, 3.973, 8.314], [-5.619, 7.946, 8.314], [-2.81, 3.973, 8.314], [-2.81, 7.946, 8.314], [0.0, 0.0, 8.314], [0.0, 3.973, 8.314], [0.0, 7.946, 8.314], [-4.224, 3.944, 9.724], [-4.216, 7.949, 9.634], [-1.405, 3.972, 9.671], [-1.413, 7.938, 9.715], [-7.03, 3.986, 9.748], [1.4, 4.009, 9.713], [1.413, 7.967, 9.73], [-4.224, 5.937, 9.656], [-4.211, 9.946, 9.67], [-1.414, 5.944, 9.663], [-4.233, 1.98, 9.681], [-7.027, 5.967, 9.666], [1.421, 5.999, 9.681], [-1.395, 1.998, 9.674], [-5.641, 5.959, 11.035], [-5.566, 9.987, 11.124], [-2.817, 5.875, 11.086], [-2.869, 9.916, 11.125], [0.007, 2.074, 11.116], [0.003, 6.033, 11.157], [-2.826, 1.928, 11.169], [-5.683, 3.983, 11.214], [-5.605, 7.951, 11.039], [-2.829, 3.912, 11.157], [-2.84, 7.854, 11.083], [2.893, 8.035, 11.219], [-0.034, 4.06, 11.138], [0.003, 7.953, 11.164], [-4.351, 3.819, 12.561], [-4.258, 7.732, 12.262], [-1.422, 3.98, 12.391], [-1.598, 7.945, 12.554], [-6.958, 4.552, 12.767], [1.506, 4.186, 12.527], [1.602, 7.946, 12.588], [-4.252, 5.844, 12.354], [-4.228, 9.542, 12.387], [-1.451, 5.938, 12.43], [-1.481, 9.86, 12.432], [-6.98, 6.315, 12.379], [1.463, 6.052, 12.432], [-1.382, 2.03, 12.439], [-4.267, 9.88, 15.116], [-2.189, 8.097, 14.873], [-0.176, 6.268, 15.143], [-6.571, 8.43, 14.896], [-4.51, 6.675, 15.068], [-2.473, 4.861, 15.053], [-0.445, 3.036, 15.074], [-6.845, 5.151, 14.931], [-4.758, 3.408, 14.91], [0.068, 9.574, 15.14], [-6.36, 11.69, 14.886], [-4.144, 11.541, 17.164], [-2.103, 9.721, 17.206], [-0.055, 7.918, 17.203], [-6.434, 10.088, 17.206], [-4.396, 8.278, 17.182], [-2.362, 6.479, 17.209], [-0.294, 4.659, 17.208], [-6.696, 6.842, 17.188], [-4.67, 5.026, 17.173], [-2.626, 3.231, 17.21], [-0.544, 1.408, 17.19], [-4.27, 9.906, 19.435], [-2.227, 8.1, 19.435], [-0.184, 6.294, 19.435], [-6.569, 8.461, 19.435], [-4.526, 6.655, 19.435], [-2.482, 4.849, 19.435], [-0.439, 3.043, 19.435], [-6.824, 5.21, 19.435], [-4.781, 3.404, 19.435], [0.072, 9.545, 19.435], [-6.314, 11.712, 19.435], [-4.142, 11.531, 21.671], [-2.099, 9.725, 21.671], [-0.056, 7.919, 21.671], [-6.441, 10.086, 21.671], [-4.398, 8.28, 21.671], [-2.355, 6.474, 21.671], [-0.311, 4.668, 21.671], [-6.697, 6.836, 21.671], [-4.653, 5.03, 21.671], [-2.61, 3.224, 21.671], [-0.567, 1.418, 21.671]]}, "notes_on_the_results": {"warnings": ["The ceramic's top, from which the height is taken, is at its highest F, and 0.30 Å above the bare face's. Of the atoms in its outer 1 Å, 2 of 7 F have risen by 0.12 to 0.30 Å and 1 of 7 F has sunk by 0.21 Å. The rest have kept their heights within 0.1 Å."]}, "run_times": ["search of a film's placings with PET-MAD (128 atoms): 129 s on 16 vCPUs (AMD EPYC).", "r²SCAN+rVV10 relaxation of a slab, 5 runs (44 to 128 atoms): 25 to 280 s each on 16 vCPUs (AMD EPYC, Intel Xeon).", "r²SCAN+rVV10 levels of a slab (128 atoms): 105 s on 16 vCPUs (Intel Xeon)."]}